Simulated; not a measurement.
{"formula": "Bi12TiO20", "space_group": "I23", "property": "relaxed structure and ground state", "method": {"name": "r²SCAN", "program": "VASP 6.6.1", "in_general": "The crystal is relaxed with density functional theory in VASP, a plane-wave PAW code, using r²SCAN, a meta-GGA functional, with spin. DFT starts from a learned potential's guess (PET-MAD or PET-OMat) where that lies near the starting structure, and from the starting structure too where the guess goes far. A few collinear magnetic orders are tried wherever a moment survives, and the relaxation keeps the starting symmetry unless such an order lowers it. All this is at 0 K, for perfectly ordered crystals, without zero-point energy, spin–orbit coupling, a Hubbard U or long-range dispersion forces. VASP gives the energies, forces and stresses, and our own optimiser moves the atoms and the cell, with the stress corrected for the finite cutoff.", "caveats": ["Spin–orbit coupling, which is left out, may narrow this gap. In our tests on 266 insulators with bismuth, pooled over methods from PBE and r²SCAN to hybrids and G₀W₀, it took 0.45 eV off the gap in the median, and up to 1.7."]}, "values": {"volume_Å3_per_atom": 16.18, "density_g_per_cm3": 8.94, "formation_energy_eV_per_atom": -1.485, "cohesive_energy_eV_per_atom": 4.15, "band_gap_eV": 2.85, "least_direct_gap_eV": 3.25, "magnetic_order": "none"}, "structure": {"cell": {"a": 10.221}, "sites": [["Bi", "24f", 0.0157, 0.177, 0.3188], ["Ti", "2a", 0, 0, 0], ["O", "8c", 0.1933, 0.1933, 0.1933], ["O", "8c", 0.3968, 0.3968, 0.3968], ["O", "24f", 0.0124, 0.3669, 0.7482]], "relaxed_in": "r²SCAN", "starting_structure": "a calculated one from the Materials Project", "before_relaxation": {"space_group": "I23", "cell": {"a": 10.18}, "sites": [["Bi", "24f", 0.0148, 0.1766, 0.3195], ["Ti", "2a", 0, 0, 0], ["O", "8c", 0.1941, 0.1941, 0.1941], ["O", "8c", 0.3961, 0.3961, 0.3961], ["O", "24f", 0.0114, 0.3679, 0.7515]]}}, "notes_on_the_results": {"notes": ["Relaxed Bi₁₂TiO₂₀: space group I23, 33 atoms in the primitive cell, 16.18 Å³ per atom, 8.94 g/cm³", "Neighbours: Bi has 5 O (3 at 2.08 to 2.23 and 2 at 2.60 to 2.63 Å) [1 more O at 3.13 Å]. Ti has 4 O at 1.83 Å [TiO₄ tetrahedron]. O1 has 3 Bi at 2.23 Å. O2 has 1 Ti at 1.83 Å and 3 Bi at 2.63 Å. O3 has 3 Bi (1 at 2.08, 1 at 2.22 and 1 at 2.60 Å, the nearest two 120° apart). The shortest Bi–Bi distance is 3.63 Å and Bi–Ti 3.73 Å.", "Formation energy: −1.485 eV per atom, from rhombohedral Bi (space group R-3m), ω-Ti (space group P6/mmm, lower in r²SCAN than its usual form) and O₂ molecules.", "Magnetism: no moments survive from a start with parallel spins.", "Band gap (r²SCAN): 2.85 eV, indirect, from Γ to H. The least direct gap is 3.25 eV, at a point near k = (0.6, 0, 0). Spin–orbit coupling, which is left out, may narrow this gap. In our tests on 266 insulators with bismuth, pooled over methods from PBE and r²SCAN to hybrids and G₀W₀, it took 0.45 eV off the gap in the median, and up to 1.7. Here k is in the reciprocal axes of the conventional cell."]}, "run_times": {"this_calculation": ["The learned potential PET-MAD, first guess at the structure, which DFT may not use (33 atoms): 13 s on 4 vCPUs (AMD EPYC).", "VASP, r²SCAN single point (33 atoms, 2×2×2 k-mesh, spin-polarised, light settings): 25 min on 4 vCPUs (AMD EPYC).", "The learned potential PET-OMat, finite-difference Hessian to precondition DFT's relaxation, 2 runs (33 atoms): 5 to 6 s each on 4 vCPUs (AMD EPYC).", "VASP, r²SCAN relaxation, 2 runs (33 atoms): 13 min (2×2×2 k-mesh, 4 steps) and 21 min (32 k-points, 3 steps) on 16 vCPUs (AMD EPYC).", "VASP, r²SCAN single point with band energies (33 atoms, 3×3×3 k-mesh, bands at 62 k-points): 25 min on 16 vCPUs (AMD EPYC).", "Together these used 17 vCPU-hours."]}}